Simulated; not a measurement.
{"formula": "RbNa2As", "space_group": "Pmmn", "property": "band gap", "method": {"name": "HSE06, without phonons or spin–orbit coupling, but for the values that name the coupling", "program": "dft", "known_error": "In our tests on 27 semiconductors to which it gave under 1 eV, HSE06 missed the measured gap by 0.2 eV on average."}, "notes": ["Coordinates of k are in the reciprocal axes of the conventional cell."], "caution": "The crystal's structure or ground state is in some doubt; see the notes after the results.", "structure": {"origin_choice": 2, "cell": {"a": 5.054, "b": 6.829, "c": 7.207}, "sites": [["Rb", "2a", 0.25, 0.25, 0.0735], ["Na", "4e", 0.25, 0.0294, 0.6123], ["As", "2b", 0.25, 0.75, 0.2953]], "relaxed_in": "r²SCAN+rVV10", "starting_structure": "a calculated one from the Alexandria database"}, "values": {"band_gap_eV": 0.62, "gap_type": "indirect, but nearly direct", "valence_top_at": "zone-boundary point k = (0, 0, 0.5)", "conduction_bottom_at": "Γ", "least_direct_gap_eV": 0.64, "least_direct_gap_at": "Γ", "band_gap_with_spin_orbit_eV": 0.6}, "ground_state": {"method": "r²SCAN+rVV10", "program": "dft", "energy_above_hull_meV_per_atom": 13, "band_gap_eV": 0.45, "magnetic_order": "none"}, "notes_on_the_results": {"notes": ["The gap with spin–orbit coupling is HSE06's, less the 0.02 eV that the coupling takes from the gap in r²SCAN on this structure.", "The remaining notes are on the crystal's structure and ground state.", "Learned potentials relaxed some other structures of this formula and put them higher, and DFT didn't calculate them, so one may still be lower."]}, "run_times": {"this_property": ["HSE06 single point with band energies (8 atoms, 64 k-points, bands at 1 k-point): 11 s on 16 vCPUs (AMD EPYC).", "r²SCAN single point, 2 runs (8 atoms): 3 s (48 k-points) and 13 s (160 k-points) on 4 vCPUs.", "r²SCAN single point with band energies (8 atoms, 96 k-points, bands at 116 k-points): 12 s on 16 vCPUs (Intel Xeon).", "r²SCAN single point with band energies (8 atoms, 96 k-points, bands at 15 k-points): 9 s on 4 vCPUs (Intel Xeon).", "r²SCAN+SOC single point with band energies (8 atoms, 72 k-points, with a search for the band edges over many further k-points): 6 s on 16 vCPUs (AMD EPYC).", "Together these used 9.4 vCPU-minutes.", "Of these, the runs added for a study of the band edges with spin–orbit coupling (methods run: r²SCAN, r²SCAN+SOC) used 6.5 vCPU-minutes.", "A calculation may also rest on runs that weren't added for it."]}}